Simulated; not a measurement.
{"series": "recombinative desorption, as the crystal changes (reaction: Cl* + H* → HCl(g); face: (001)-2×1; cover of the other sites: none; site: neighbouring atoms of two dimers in one row; a guest atom: with one Sn atom as the first atom's partner in its dimer)", "what_changes": "the crystal", "about": "These values are gathered from the members' own records, and the series may have further members that aren't given here. A pair of members is compared in the methods that have both. The methods disagree on it if two put it in opposite orders, each by more than any stated margin, and it's otherwise too close to tell if one is within that margin. Signs are counted likewise. A percentage is null where the mean size is within the margin. Agreement between methods doesn't show that they're right.", "quantities": [{"quantity": "the largest rise on the whole way from the reactants to the products, any desorption included, in eV", "methods_and_checks": ["Plane-wave PAW DFT on slabs in the DFT code, with no zero-point terms. A learned potential proposed the structures, r²SCAN+rVV10 converged them, and any other method is a single point on those. This sort of step missed our check against measurements. Against 6 measured barriers to the desorption of H₂ from Si, Ge and diamond, and of HCl and HBr from Ge, with zero-point terms added and the lowest of our mechanisms for each, r²SCAN+rVV10 was off by 0.33 eV on average (15% of their mean size), and too high in 4. On the same structures the error was 0.34 eV (15%) in HSE06-D3(BJ), 0.43 eV (19%) in rev-vdW-DF2, 0.49 eV (21%) in RPBE. Of 8 differences over 0.3 eV between those cases, r²SCAN+rVV10 had the right sign in 8, and was off by 0.63 eV (39%) on average. Most of the references rest on desorption peaks with an assumed prefactor, and are uncertain by about 15%. The largest misses, on diamond, are each for one mechanism. RPBE has no dispersion term, so can put a state that dispersion binds, as it does a large adsorbed molecule, far too high. The methods' agreement is therefore also counted without it."], "members": [{"member": "Ge, at neighbouring atoms of two dimers in one row (Ge–Cl and Ge–H)", "r²SCAN+rVV10": 1.82, "HSE06-D3(BJ)": 1.75, "rev-vdW-DF2": 1.48, "RPBE": 1.21}, {"member": "Si, at neighbouring atoms of two dimers in one row (Si–Cl and Si–H)", "note": "No saddle was found.", "r²SCAN+rVV10": 2.73, "HSE06-D3(BJ)": 2.63, "rev-vdW-DF2": 2.49, "RPBE": 2.12}], "agreement": {"margin": 0.03, "all methods but RPBE": {"on_each_member's_sign": {"agree": 2, "disagree": 0}, "on_each_pair's_order": {"agree": 1, "disagree": 0}}, "all methods": {"on_each_member's_sign": {"agree": 2, "disagree": 0}, "on_each_pair's_order": {"agree": 1, "disagree": 0}}, "HSE06-D3(BJ) against r²SCAN+rVV10": {"on_each_member's_sign": {"agree": 2, "disagree": 0}, "on_each_pair's_order": {"agree": 1, "disagree": 0}, "mean_difference": -0.085, "mean_absolute_difference_as_percent_of_the_mean_size": 3.7, "mean_absolute_difference_in_changes_between_members_as_percent_of_their_mean_size": 3.3}, "rev-vdW-DF2 against r²SCAN+rVV10": {"on_each_member's_sign": {"agree": 2, "disagree": 0}, "on_each_pair's_order": {"agree": 1, "disagree": 0}, "mean_difference": -0.29, "mean_absolute_difference_as_percent_of_the_mean_size": 12.7, "mean_absolute_difference_in_changes_between_members_as_percent_of_their_mean_size": 11.0}, "RPBE against r²SCAN+rVV10": {"on_each_member's_sign": {"agree": 2, "disagree": 0}, "on_each_pair's_order": {"agree": 1, "disagree": 0}, "mean_difference": -0.61, "mean_absolute_difference_as_percent_of_the_mean_size": 26.8, "mean_absolute_difference_in_changes_between_members_as_percent_of_their_mean_size": 0.0}}}, {"quantity": "the reaction energy, in eV", "methods_and_checks": ["Plane-wave PAW DFT on slabs in the DFT code, with no zero-point terms. A learned potential proposed the structures, r²SCAN+rVV10 converged them, and any other method is a single point on those. This sort of step missed our check against measurements. Against 6 measured barriers to the desorption of H₂ from Si, Ge and diamond, and of HCl and HBr from Ge, with zero-point terms added and the lowest of our mechanisms for each, r²SCAN+rVV10 was off by 0.33 eV on average (15% of their mean size), and too high in 4. On the same structures the error was 0.34 eV (15%) in HSE06-D3(BJ), 0.43 eV (19%) in rev-vdW-DF2, 0.49 eV (21%) in RPBE. Of 8 differences over 0.3 eV between those cases, r²SCAN+rVV10 had the right sign in 8, and was off by 0.63 eV (39%) on average. Most of the references rest on desorption peaks with an assumed prefactor, and are uncertain by about 15%. The largest misses, on diamond, are each for one mechanism. RPBE has no dispersion term, so can put a state that dispersion binds, as it does a large adsorbed molecule, far too high. The methods' agreement is therefore also counted without it."], "members": [{"member": "Ge, at neighbouring atoms of two dimers in one row (Ge–Cl and Ge–H)", "r²SCAN+rVV10": 1.82, "HSE06-D3(BJ)": 1.75, "rev-vdW-DF2": 1.48, "RPBE": 1.15}, {"member": "Si, at neighbouring atoms of two dimers in one row (Si–Cl and Si–H)", "r²SCAN+rVV10": 2.73, "HSE06-D3(BJ)": 2.63, "rev-vdW-DF2": 2.49, "RPBE": 2.12}], "agreement": {"margin": 0.03, "all methods but RPBE": {"on_each_member's_sign": {"agree": 2, "disagree": 0}, "on_each_pair's_order": {"agree": 1, "disagree": 0}}, "all methods": {"on_each_member's_sign": {"agree": 2, "disagree": 0}, "on_each_pair's_order": {"agree": 1, "disagree": 0}}, "HSE06-D3(BJ) against r²SCAN+rVV10": {"on_each_member's_sign": {"agree": 2, "disagree": 0}, "on_each_pair's_order": {"agree": 1, "disagree": 0}, "mean_difference": -0.085, "mean_absolute_difference_as_percent_of_the_mean_size": 3.7, "mean_absolute_difference_in_changes_between_members_as_percent_of_their_mean_size": 3.3}, "rev-vdW-DF2 against r²SCAN+rVV10": {"on_each_member's_sign": {"agree": 2, "disagree": 0}, "on_each_pair's_order": {"agree": 1, "disagree": 0}, "mean_difference": -0.29, "mean_absolute_difference_as_percent_of_the_mean_size": 12.7, "mean_absolute_difference_in_changes_between_members_as_percent_of_their_mean_size": 11.0}, "RPBE against r²SCAN+rVV10": {"on_each_member's_sign": {"agree": 2, "disagree": 0}, "on_each_pair's_order": {"agree": 1, "disagree": 0}, "mean_difference": -0.64, "mean_absolute_difference_as_percent_of_the_mean_size": 28.1, "mean_absolute_difference_in_changes_between_members_as_percent_of_their_mean_size": 6.6}}}]}